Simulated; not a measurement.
{"title": "A matched pair for the selective deposition of Mo: MoO₂(acac)₂, with no inhibitor, on TaN(100) and on Si₃N₄", "precursor": "MoO₂(acac)₂ [bis(acetylacetonato)dioxomolybdenum]", "co-reactant": "H₂ [hydrogen]", "series": ["Selective deposition: MoO₂(acac)₂ [bis(acetylacetonato)dioxomolybdenum], with no inhibitor, on two surfaces. The first is each member in turn, and the second is amorphous Si₃N₄ with 4.3 NH₂ and 4.3 NH per nm²"], "method": "Plane-wave PAW DFT, on periodic slabs. Learned potentials quenched any glass and proposed the poses and paths, and r²SCAN+rVV10 refined the lowest, so it gives the structures, bond lengths and charges. The other functionals' energies are single points on those structures, with hybrids only where the slab has a gap. A lower pose or path may exist, and only a few sorts of first reaction were searched.", "known_errors": "Such calculations failed our test of whether they predict a measured selectivity. A kinetic rule, which we fixed beforehand, turned their energies into a call of growth on one surface, on the other, or with no selectivity. It was right for 22 of 50 published cases (44%), where always saying “no selectivity” is right for 25. Of the 25 selective cases it got 6 and had 3 backwards, and it called 9 of the other 25 selective. Where all the functionals agreed it was right for 19 of 38. On 24 further cases it got 11, as does that same guess. This tests the slabs, the energies and that rule together, and says nothing of any one energy's accuracy. The simpler comparisons of rates that are given here weren't tested themselves, and neither they nor the methods' agreement should be read as a forecast of whether or where a film grows. Each surface is one small, ideal patch, which is taken to stay as it is. A rate is that of the most reactive site that was found, however scarce, so a face with few such sites can seem as reactive as one with many. Steps, grain boundaries, dirt, later reactions, the precursor's decomposition in the gas and the growth of nuclei are left out, so a ratio of first steps' rates isn't a film's selectivity. This method's transition states missed our check against measurements: r²SCAN+rVV10 put 18 of 19, mostly of small molecules on silicon and metals, lower against the gas than experiments do, and was off by 0.38 eV on average (76% of their mean size, or 3.7 decades in a rate at 250 °C), and rev-vdW-DF2 by 0.30 eV (59%). A second check judged r²SCAN+rVV10's mean errors by pass marks that we fixed beforehand. Its measurements are mostly of small molecules, and its desorptions mostly of weakly bound ones, near 200 K. The 55 free-energy barriers to desorption from metals were 22% off, mostly too high, which passes, but is no better than guessing one value for all (rev-vdW-DF2 was 30% off, mostly too low, and misses). Without Au and Ag r²SCAN+rVV10's error is 32%, which would miss. The 31 on bare oxides and graphite were 18% off, which passes (rev-vdW-DF2 was 29% off, and misses). The 20 prefactors of desorption were 1.5 decades off, mostly too high, which only just passes, but is no better than guessing one value for all. The 16 free-energy barriers to a first reaction on metals were 26% off, mostly too low, which misses (rev-vdW-DF2 was 26% off, mostly too low, and misses). The 14 free-energy barriers to a layer's decomposition on metals were 51% off, mostly too high, which misses, and is no better than guessing one value for all (rev-vdW-DF2 was 50% off, and misses). The worst was four times too high, in a perfect layer that left its fragments no free site, and 3 more layers gave no value. The 10 chances that a precursor reacts at a collision were 4.2 decades off, too high in 8, which misses, and is no better than guessing one value for all (rev-vdW-DF2 was 4.0 decades off, too high in 8, and misses). About half of those references are our estimates from the dose that saturates a face, whereas the calculation is for its best site. The 12 chances that H₂ or CH₄ reacts at a collision with a metal were 1.6 decades off, too high in 12, which passes (rev-vdW-DF2 was 1.0 decades off, too high in 10, and passes). The 43 full layers' densities were 27% off, which misses. On metals the outcome was right for 42 of 43 molecules that react on heating, and 18 of 27 that leave whole, which misses. Another 5 of its slowest cases hadn't ended. No rate was checked for a precursor of Mo, Ru or Hf, on a native oxide, or for any precursor on a layer. The TaN(100) slab isn't in its lowest form. The values here count from the slab as it was prepared, unless they say otherwise. We didn't test whether a state has taken a lower form. Our TaN(100) has only three planes, which may be too few. The Si₃N₄ slab isn't in its lowest form. The values here count from the slab as it was prepared, unless they say otherwise.", "definitions": "Energies are electronic ones, in eV, with no zero-point term. A binding energy, a top and a reaction energy count from the surface and the molecule apart, and are negative where they lie lower. A reaction's top is its highest saddle, or what stands in for one, and its products may lie higher still. Its barrier is that top above the whole molecule's bound state, as it's given. No barrier was searched between that state and the gas or a path's start, so the desorption barrier is taken as the binding's size. A reaction's values are those of the site where its path was followed, and its product may lie lower at another. A table of the fastest reaction's rates takes each method's own fastest at each temperature. A star marks what is bound to the surface, and ·H a molecule or ligand that has taken up a hydrogen.", "rates": {"about": "Rates are by transition-state theory, from each named method's energies on r²SCAN+rVV10's structures, with a value for each temperature. The spread is the range of the methods' logarithms. rev-vdW-DF2 and optB88-vdW are close kin, so their agreement shows little. Gases are ideal, with their translation, rigid rotation, symmetry number and spin. Calculated vibrations are r²SCAN+rVV10's harmonic ones, of the whole molecule and of the surface's light atoms that it engages. A small imaginary one counts as real, and any under 50 cm⁻¹ is raised to that. Estimated vibrations come from a rule of ours, which turns a gas's rigid motions into soft vibrations and is fitted to calculated ones, so their prefactors are only typical ones. On 919 calculated states, most of them outside that fit, it misses the free energy's thermal part by 12% on average (about 13-fold in a rate at 280 °C), and by far more with bulky ligands, so it's shifted to match a like calculated state where there is one. Where H₂ meets a precursor's fragment, the estimate for a top or an added product is instead the median of the like calculated ones, which misses those by 7% on average. Every site is taken to cover 0.2 nm², to match the calculated one, to ignore its neighbours and to trap each molecule that strikes it while it's empty. Desorption follows from that by detailed balance. “At once” marks a constant over kT/h, about 10¹³ s⁻¹, where this theory fails and no spread is given. A reaction's rate is how fast an unreacted site is converted for good, if that were its only reaction. A product can fall back until its by-product leaves, or until a further step uses it up, which is assumed to take a second. Only the time that a site spends unreacted is counted, so a rate can exceed that step's. An H atom that splits off an arriving molecule on a metal is assumed not to return. The rate includes the wait for a molecule, so it can't exceed the collisions, and methods that all reach that limit may still differ on the barrier. Tunnelling, other conformers and a weakly bound molecule's free gliding are left out, so the spread isn't the whole error. These are single steps on an ideal face, and not rates of growth.", "celsius": [150, 250, 350], "pressures_Pa": {"precursor": 10, "co-reactant": 100}}, "surfaces": {"TaN(100)": {"is": "bare cubic TaN(100), distorted", "note": "Real cubic TaN has vacancies. This perfect, thin slab distorts, which lifts one top N in four and lowers the energy by about 0.17 eV for each top Ta. That pattern is this cell's, not a measured one, and an adsorbate can change it.", "work_function_eV": {"r²SCAN+rVV10": 3.34}}, "Si₃N₄": {"is": "amorphous Si₃N₄ with 4.3 NH₂ and 4.3 NH per nm²", "note": "This is one patch of 1.2 nm² of one glass, whose sites differ from each other and from other patches'. Its top has tetrahedra that share an edge, which may be unusually reactive.", "slab's_band_edges_from_the_vacuum_eV": {"r²SCAN+rVV10": {"highest_filled": -4.53, "lowest_empty": -0.76}, "HSE06-D3(BJ)": {"highest_filled": -5.15, "lowest_empty": -0.75}}}}, "precursor_on_the_clean_surfaces": {"TaN(100)": {"cell": "1.54 nm², 96 atoms before the gas, 3×3 k-points and 540 eV", "doubts": ["Some of these results are doubtful; see the notes after them."], "whole_molecule": {"held_by": "5 bonds between its O and the face's Ta, 1 bond between its Mo and the face's N and 1 bond between its C and the face's Ta", "shortest_distances_Å": {"its O to the face's Ta": 1.82, "its Mo to the face's N": 2.15, "its C to the face's Ta": 2.34}, "its_most_stretched_bond": "Mo–O, by 111%", "bader_charge_of_the_bound_molecule_e": -2.9, "binding_energy_eV": {"r²SCAN+rVV10": -8.2, "rev-vdW-DF2": -7.12, "optB88-vdW": -7.49, "spread": "1.08 eV (13%)"}, "vibrations": "calculated", "desorption": {"log10_prefactor_per_second_at_250_C": 23.7, "log10_rate_constant_per_second": {"r²SCAN+rVV10": [-73.9, -55.2, -42.6], "rev-vdW-DF2": [-60.9, -44.7, -33.8], "optB88-vdW": [-65.4, -48.4, -36.8], "spread": [13.0, 10.5, 8.8]}}}, "fastest_reaction_by_r²SCAN+rVV10_at_250_C": {"equation": "MoO₂(acac)₂ → C₁₀H₁₃MoO₆* + H*, by C–H scission, on the face's metal atoms", "doubts": ["Some of these results are doubtful; see the notes after them."], "sort": "scission of one of its C–H bonds on the face's metal atoms", "lengths_at_its_top_Å": {"C–H, parting": 1.66}, "bader_charge_of_the_gas's_atoms_at_its_end_e": -3.63, "barrier_eV": {"r²SCAN+rVV10": 0.58, "rev-vdW-DF2": 0.51, "optB88-vdW": 0.47, "spread": "0.11 eV (19%)"}, "top_eV": {"r²SCAN+rVV10": -7.63, "rev-vdW-DF2": -6.61, "optB88-vdW": -7.02, "spread": "1.02 eV (13%)"}, "reaction_energy_eV": {"r²SCAN+rVV10": -8.09, "rev-vdW-DF2": -6.94, "optB88-vdW": -7.41, "spread": "1.15 eV (14%)"}, "vibrations": "calculated", "log10_prefactor_per_second_at_250_C": 11.9, "notes_on_the_results": {"doubts": ["By r²SCAN+rVV10 at 250 °C its H could return within a second, so its rate holds only if that H is carried off.", "On its path the molecule comes near its periodic image, so the values include that contact."]}}, "log10_rate_of_the_fastest_reaction_per_site_per_second": {"r²SCAN+rVV10": [4.2, 4.1, 4.1], "rev-vdW-DF2": [4.2, 4.1, 4.1], "optB88-vdW": [4.2, 4.1, 4.1], "spread": [0.0, 0.0, 0.0]}, "other_reactions": [{"equation": "MoO₂(acac)₂ → C₁₀H₁₃MoO₆* + H*, by C–H scission, with the H going to the face's N", "doubts": ["Some of these results are doubtful; see the notes after them."], "r²SCAN+rVV10": {"top_eV": -7.33, "reaction_energy_eV": -7.98}, "notes_on_the_results": {"doubts": ["At 250 °C its product mostly falls back.", "On its path the molecule comes near its periodic image, so the values include that contact."]}}], "notes_on_the_results": {"doubts": ["The bound molecule comes within 2.7 Å of its periodic image, so its energy includes that contact.", "The bound molecule has a bond far longer than in the gas (Mo–O, by 111%), so it's only loosely called whole. Its binding, and the barriers that count from it, are those of a molecule that has already opened or partly come apart.", "The single point of the bound molecule has a force of 0.14 eV/Å, where the run that made its structure had 0.03. That run had no spin, and the single point has moments."]}}, "Si₃N₄": {"cell": "2.33 nm², 210 atoms before the gas, 1×1 k-points and 540 eV", "doubts": ["Some of these results are doubtful; see the notes after them."], "whole_molecule": {"held_by": "1 hydrogen bond between its O and the face's H", "shortest_distances_Å": {"its O to the face's H": 2.16}, "bader_charge_of_the_bound_molecule_e": -0.04, "binding_energy_eV": {"r²SCAN+rVV10": -1.21, "rev-vdW-DF2": -1.01, "optB88-vdW": -1.36, "HSE06-D3(BJ)": -1.36, "spread": "0.35 eV (29%)"}, "vibrations": "calculated", "desorption": {"log10_prefactor_per_second_at_250_C": 19.5, "log10_rate_constant_per_second": {"r²SCAN+rVV10": [6.3, 8.9, 10.6], "rev-vdW-DF2": [8.6, 10.7, 12.1], "optB88-vdW": [4.5, 7.4, 9.3], "HSE06-D3(BJ)": [4.5, 7.4, 9.3], "spread": [4.1, 3.3, 2.8]}}}, "fastest_reaction_by_r²SCAN+rVV10_at_250_C": {"equation": "N–H* + MoO₂(acac)₂ → N–MoO₂(acac)* + Hacac", "doubts": ["Some of these results are doubtful; see the notes after them."], "sort": "exchange of its acac with the face's N–H", "lengths_at_its_top_Å": {"N–H, parting": 1.5, "H–O, forming": 1.1, "Mo–N, forming": 2.06}, "barrier_eV": {"r²SCAN+rVV10": 0.72, "rev-vdW-DF2": 0.68, "optB88-vdW": 0.71, "HSE06-D3(BJ)": 0.66, "spread": "0.06 eV (8%)"}, "top_eV": {"r²SCAN+rVV10": -0.49, "rev-vdW-DF2": -0.33, "optB88-vdW": -0.65, "HSE06-D3(BJ)": -0.7, "ωB97M-V": -0.49, "spread": "0.37 eV (76%)"}, "reaction_energy_with_the_by_product_in_the_gas_eV": {"r²SCAN+rVV10": -0.03, "rev-vdW-DF2": -0.05, "optB88-vdW": -0.16, "HSE06-D3(BJ)": -0.38, "ωB97M-V": -0.02, "spread": "0.36 eV"}, "the_same_with_the_product_settled_to_a_lower_form_which_the_rates_do_not_use_eV": {"r²SCAN+rVV10": -0.21, "rev-vdW-DF2": -0.21, "optB88-vdW": -0.33, "HSE06-D3(BJ)": -0.59, "ωB97M-V": -0.25, "spread": "0.38 eV (181%)"}, "desorption_barrier_of_the_by_product_eV": {"r²SCAN+rVV10": 0.81, "rev-vdW-DF2": 0.62, "optB88-vdW": 0.84, "HSE06-D3(BJ)": 0.69, "ωB97M-V": 0.86, "spread": "0.24 eV (30%)"}, "vibrations": "calculated", "log10_prefactor_per_second_at_250_C": 12.6, "notes_on_the_results": {"doubts": ["Another proposed path, which might be lower, came to nothing in DFT."]}}, "log10_rate_of_the_fastest_reaction_per_site_per_second": {"r²SCAN+rVV10": [3.0, 1.9, 1.1], "rev-vdW-DF2": [1.2, 0.4, -0.2], "optB88-vdW": [4.0, 3.3, 2.4], "HSE06-D3(BJ)": [4.1, 3.7, 2.8], "spread": [2.9, 3.3, 3.0]}, "other_reactions": [{"equation": "N–H* + MoO₂(acac)₂ → N–MoO(OH)(acac)₂*", "doubts": ["Some of these results are doubtful; see the notes after them."], "r²SCAN+rVV10": {"top_eV": -0.32, "reaction_energy_eV": -0.7}, "notes_on_the_results": {"doubts": ["At 250 °C its product mostly falls back.", "Its reaction energy is that of a lower form of the product, to which no way was calculated."]}}], "notes_on_the_results": {"doubts": ["D3's coefficients for Mo switch near these structures, by a step of about 0.13 eV for each such atom, so HSE06-D3(BJ)'s values are less sure."]}}}, "co_reactant_on_the_clean_surface": {"TaN(100)": {"cell": "1.54 nm², 96 atoms before the gas, 3×3 k-points and 510 eV", "doubts": ["Some of these results are doubtful; see the notes after them."], "whole_molecule": {"held_by": "no bond or hydrogen bond, going by distances", "shortest_distances_Å": {"its H to the face's Ta": 2.24}, "bader_charge_of_the_bound_molecule_e": 0.0, "binding_energy_eV": {"r²SCAN+rVV10": -0.19, "rev-vdW-DF2": -0.08, "optB88-vdW": -0.08, "spread": "0.11 eV (58%)"}, "vibrations": "calculated", "desorption": {"log10_rate_constant_per_second": {"r²SCAN+rVV10": ["at once", "at once", "at once"], "rev-vdW-DF2": ["at once", "at once", "at once"], "optB88-vdW": ["at once", "at once", "at once"]}}}, "fastest_reaction_by_r²SCAN+rVV10_at_250_C": {"equation": "H₂ → H* + H*, on the face's metal atoms", "doubts": ["Some of these results are doubtful; see the notes after them."], "sort": "scission of its H–H bond on the face's metal atoms", "lengths_at_its_top_Å": {"H–H, parting": 1.07}, "bader_charge_of_the_gas's_atoms_at_its_end_e": -0.92, "barrier_eV": {"r²SCAN+rVV10": 0.33, "rev-vdW-DF2": 0.38, "optB88-vdW": 0.4, "spread": "0.07 eV (21%)"}, "top_eV": {"r²SCAN+rVV10": 0.13, "rev-vdW-DF2": 0.3, "optB88-vdW": 0.32, "spread": "0.19 eV (146%)"}, "reaction_energy_eV": {"r²SCAN+rVV10": -1.17, "rev-vdW-DF2": -0.83, "optB88-vdW": -0.94, "spread": "0.34 eV (29%)"}, "vibrations": "calculated", "log10_prefactor_per_second_at_250_C": 12.2, "notes_on_the_results": {"doubts": ["By r²SCAN+rVV10 at 250 °C its H could return within a second, so its rate holds only if that H is carried off."]}}, "log10_rate_of_the_fastest_reaction_per_site_per_second": {"r²SCAN+rVV10": [2.4, 2.7, 2.9], "rev-vdW-DF2": [0.4, 1.1, 1.5], "optB88-vdW": [0.2, 0.9, 1.4], "spread": [2.2, 1.8, 1.5]}, "other_reactions": [{"equation": "H₂ → H* + H*, with one H going to the face's N", "r²SCAN+rVV10": {"top_eV": 0.4, "reaction_energy_eV": -0.54}, "notes_on_the_results": {"doubts": ["At 250 °C its product mostly falls back."]}}], "notes_on_the_results": {"doubts": ["The single point of the bound molecule has a force of 0.13 eV/Å, where the run that made its structure had 0.02. That run had no spin, and the single point has moments."]}}}, "co_reactant_on_what_the_precursor_leaves_at_250_C": {"Si₃N₄": {"the_fragment": "It's the product of N–H* + MoO₂(acac)₂ → N–MoO₂(acac)* + Hacac. The fragment is taken as given. By r²SCAN+rVV10 at 250 °C and 10 Pa it forms at 10^1.9 s⁻¹ for each site. That first reaction has doubts of its own. An atom that is called the face's may be the fragment's.", "cell": "2.33 nm², 226 atoms before the gas, 1×1 k-points and 540 eV", "whole_molecule": {"held_by": "no bond or hydrogen bond, going by distances", "shortest_distances_Å": {"its H to the face's N": 2.73}, "bader_charge_of_the_bound_molecule_e": -0.01, "binding_energy_eV": {"r²SCAN+rVV10": -0.07, "rev-vdW-DF2": -0.06, "optB88-vdW": -0.09, "HSE06-D3(BJ)": -0.08, "ωB97M-V": -0.08, "spread": "0.03 eV"}, "vibrations": "calculated", "desorption": {"log10_rate_constant_per_second": {"r²SCAN+rVV10": ["at once", "at once", "at once"], "rev-vdW-DF2": ["at once", "at once", "at once"], "optB88-vdW": ["at once", "at once", "at once"], "HSE06-D3(BJ)": ["at once", "at once", "at once"], "ωB97M-V": ["at once", "at once", "at once"]}}}, "fastest_reaction_by_r²SCAN+rVV10_at_250_C": {"equation": "MoO₂(acac)* + H₂ → MoHO₂* + Hacac", "sort": "transfer of its hydrogen to the fragment's acac", "lengths_at_its_top_Å": {"H–H, parting": 0.94, "H–O, forming": 1.29, "Mo–H, forming": 1.92}, "barrier_eV": {"r²SCAN+rVV10": 1.35, "rev-vdW-DF2": 1.3, "optB88-vdW": 1.36, "HSE06-D3(BJ)": 1.35, "ωB97M-V": 1.52, "spread": "0.22 eV (16%)"}, "top_eV": {"r²SCAN+rVV10": 1.28, "rev-vdW-DF2": 1.24, "optB88-vdW": 1.28, "HSE06-D3(BJ)": 1.27, "ωB97M-V": 1.44, "spread": "0.20 eV (16%)"}, "reaction_energy_with_the_by_product_in_the_gas_eV": {"r²SCAN+rVV10": 1.28, "rev-vdW-DF2": 1.13, "optB88-vdW": 1.38, "HSE06-D3(BJ)": 1.12, "ωB97M-V": 1.2, "spread": "0.26 eV (20%)"}, "desorption_barrier_of_the_by_product_eV": {"r²SCAN+rVV10": 0.21, "rev-vdW-DF2": 0.07, "optB88-vdW": 0.29, "HSE06-D3(BJ)": 0.15, "ωB97M-V": 0.17, "spread": "0.22 eV (105%)"}, "vibrations": "calculated", "log10_prefactor_per_second_at_250_C": 10.8}, "log10_rate_of_the_fastest_reaction_per_site_per_second": {"r²SCAN+rVV10": [-12.2, -9.2, -7.2], "rev-vdW-DF2": [-11.8, -8.9, -6.9], "optB88-vdW": [-12.2, -9.2, -7.2], "HSE06-D3(BJ)": [-12.1, -9.1, -7.1], "ωB97M-V": [-14.2, -10.8, -8.5], "spread": [2.4, 1.9, 1.6]}, "other_reactions": [{"equation": "MoO₂(acac)* + H₂ → MoHO(OH)(acac)*", "r²SCAN+rVV10": {"top_eV": 1.42, "reaction_energy_eV": 0.31}, "notes_on_the_results": {"doubts": ["At 250 °C its product mostly falls back."]}}]}}, "comparison": {"about": "These are calculated steps on ideal slabs, and no forecast of whether or where a film grows, even where the methods agree. A rule that we built on such steps called 22 of 50 published cases of selective deposition rightly (44%), where always saying “no selectivity” gets 25. What follows comes from the same states as the rates above. The precursor's uptake is how often an empty site gains it for at least a second. Where the bound molecule stays that long, every collision is assumed to count, less any that a calculated saddle before that state turns back. Otherwise it's the collisions times the chance of its likeliest reaction that leaves its central atom there. It has a range where a product can fall back or carry that atom off, or where the whole molecule, if it ignored its neighbours, would fill most sites but leaves within a second, as the further step that uses that state up takes a second or no time. Where r²SCAN+rVV10 has a by-product leave within that second, its calculated exit is the further step, and gives no range.", "log10_of_the_precursor's_uptake_on_TaN(100)_over_that_on_Si₃N₄": {"r²SCAN+rVV10": [1.2, 2.2, 3.0], "rev-vdW-DF2": [3.0, 3.8, 4.2], "optB88-vdW": [0.1, 0.8, 1.7], "spread": [2.9, 3.0, 2.5]}, "at_250_C": "By r²SCAN+rVV10, on TaN(100) the precursor binds by 8.2 eV and stays, and is assumed to be taken up at every collision, which is an upper limit, as any barrier on its way in is left out. On TaN(100) its bound state already has a bond far longer than in the gas, and so is partly reacted. On Si₃N₄ the precursor is taken up by reacting (N–H* + MoO₂(acac)₂ → N–MoO₂(acac)* + Hacac), at about 10^2 s⁻¹. On Si₃N₄ that reaction may have an easier way than the one that is given, so the rate may be too low. Its calculated uptake is at least tenfold faster on TaN(100) by r²SCAN+rVV10 and rev-vdW-DF2, but within tenfold on the two by optB88-vdW. It's over 1 s⁻¹ on both by all 3 methods."}, "run_times": {"about": "Measured hours of all the calculations that this pair draws on, most of which other records share. A card is a GPU.", "programs": ["dft", "dft", "PET-MAD-S 1.6.0", "dft-python", "simple-dftd3 1.7"], "r²SCAN+rVV10": {"core_hours": 3426.52}, "rev-vdW-DF2": {"core_hours": 123.51}, "optB88-vdW": {"core_hours": 119.89}, "HSE06-D3(BJ)": {"core_hours": 60.22, "card_hours": 0.01}, "ωB97M-V": {"core_hours": 353.61, "card_hours": 0.01}, "searches, and other runs": {"core_hours": 594.04, "card_hours": 0.26}}}